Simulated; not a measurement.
{"formula": "La2ZrRh4Ge3", "space_group": "P-4m2", "property": "Bader charges", "method": {"name": "r²SCAN, with Bader's analysis of the density", "program": "our DFT code", "known_error": "In our tests on over 100 crystals, our DFT code's and VASP's mean charges of an element differed by 0.01 e in the median, and by about 0.3 e at most, in perchlorates, where our DFT code's match a calculation with all the electrons."}, "notes": ["Sites are numbered by element in the order of the structure's list, and are given only where an element's atoms differ by 0.05 e or more.", "A Bader charge is not an oxidation state: in a salt it's usually smaller, and in an alloy it also counts how the atoms share the space.", "Our own script averages the atoms' charges, and gives any maximum of the density on a bond between two like atoms of a non-metal or metalloid to those atoms.", "Electrons between the atoms, as in an electride, count as an atom's unless the density has a maximum there."], "structure": {"cell": {"a": 4.203, "c": 10.912}, "sites": [["La", "2g", 0, 0.5, 0.2631], ["Zr", "1a", 0, 0, 0], ["Rh", "1c", 0.5, 0.5, 0.5], ["Rh", "1d", 0, 0, 0.5], ["Rh", "2g", 0, 0.5, 0.8524], ["Ge", "1b", 0.5, 0.5, 0], ["Ge", "2g", 0, 0.5, 0.6216]], "relaxed_in": "r²SCAN", "starting_structure": "a calculated one from the Alexandria database"}, "values": {"mean_charges_e": {"La": 1.54, "Zr": 1.45, "Rh": -0.97, "Ge": -0.23}, "charges_of_unlike_sites_e": {"Rh1": -0.63, "Rh2": -0.66, "Rh3": -1.28, "Ge1": -0.52, "Ge2": -0.08}, "mean_basin_volumes_Å3": {"La": 21.1, "Zr": 14.9, "Rh": 20.8, "Ge": 17.5}}, "ground_state": {"method": "r²SCAN", "program": "our DFT code", "energy_above_hull_meV_per_atom": 9, "magnetic_order": "none"}, "run_times": {"this_property": ["Our DFT code, r²SCAN single point with Bader charges (10 atoms, 432 k-points): 43 s on 4 vCPUs (AMD EPYC)."]}}